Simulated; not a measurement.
{"formula": "V4SbSe8", "space_group": "I-4m2", "property": "electric field gradients and quadrupole couplings", "method": {"name": "r²SCAN", "program": "dft", "known_error": "In our tests on 74 crystals, none a known magnet or with a U, 83 quadrupole couplings lay typically 10% from the measured ones, but small ones can be far off, and in four salts with nearly degenerate d orbitals Fe's Mössbauer splittings were mostly 1.6 to 3 times too large."}, "notes": ["Spin–orbit coupling is left out, which can move the gradients at and beside Sb. In our tests it moved some heavy elements' by next to nothing, and Bi's in Bi₂Se₃ by over half.", "The gradients are those of the magnetic state, whose order, uneven filling of the orbitals or slight distortion can give a site a gradient or an asymmetry that the structure's symmetry forbids.", "The remaining notes are on the crystal's structure and ground state.", "Without a U, r²SCAN can turn an insulating sulfide or selenide with moments into a metal, as r²SCAN did GaV₄S₈ in our tests, though most such metals had no gap in HSE06 either.", "r²SCAN can give a metal moments that are too large, or that the real one lacks, and can choose the wrong order."], "caution": "Some of these results are doubtful; see the notes after them.", "structure": {"cell": {"a": 7.605, "c": 10.323}, "sites": [["V", "8i", 0.2257, 0, 0.3983], ["Sb", "2a", 0, 0, 0], ["Se", "8i", 0.2376, 0, 0.633], ["Se", "8i", 0.2897, 0, 0.1408]], "relaxed_in": "r²SCAN", "starting_structure": "a calculated one from the Alexandria database"}, "values": {"sites": null}, "ground_state": {"method": "r²SCAN", "program": "dft", "energy_above_hull_meV_per_atom": 39, "magnetic_order": "ferromagnetic"}, "notes_on_the_results": {"notes": ["The gradients are for atoms at rest. Vzz is the tensor's principal value of largest size, in 10²¹ V/m², and η its asymmetry. C_Q is the size of eQVzz/h, for ¹²¹Sb, which has spin 5/2 and Q = −543 mb (Stone, IAEA, INDC(NDS)-0833, 2021). A site's number counts its element's sites in the structure's order. None is given as a value, since a gradient at Sb didn't settle.", "The gradient at Sb didn't settle, since its Vzz of about −0.03 changes by 0.06 on a coarser mesh of k-points.", "Vzz at other sites: V −3.01, Se1 −6.68, Se2 +30.9.", "At another element's site that isn't called unsure, a coarser mesh of k-points may change the gradient by up to a quarter, or by 0.04 × 10²¹ V/m² where it is small.", "The remaining notes are on the crystal's structure and ground state.", "The crystal's relaxation began in space group F-43m with 13 atoms in the primitive cell, and didn't keep that symmetry."]}, "run_times": {"this_property": ["r²SCAN single point with electric field gradients, 2 runs (13 atoms, spin-polarised): 44 s (7×7×7 k-mesh) and 74 s (9×9×9 k-mesh) on 16 vCPUs (AMD EPYC)."]}}